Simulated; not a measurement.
{"material": "amorphous SiO₂/largely crystalline HfO₂ with an oxide layer of 50% Be and 50% Sn", "family": "dipole layers between amorphous silica and largely crystalline hafnia", "design": {"dopant": "Sn", "codopant": "Be", "share": 50}, "added_cations_1e14_per_cm2": {"Be": 3.63, "Sn": 3.63}, "method": "Learned potentials made this structure. NEP89 quenched the two films, and PET-MAD relaxed them, and then, with every mass set to 25 u, melted the middle of the stack at 5000 K, held it at 3200 K for 4.5 ps, cooled it to 1400 K in 9 ps and then to 100 K, and relaxed it. r²SCAN at 500 eV (PAW, Γ point, dipole correction) then relaxed it for up to 12 steps, towards 0.12 eV/Å. Atoms tagged 0 stayed where the potentials put them, and those tagged 2 moved as one body. The undoped stacks' and crystalline oxides' values were calculated beforehand in the DFT code, with the same PAW files. A threshold shift is the vacuum step of a blank, which is the same stack with a layer of HfO₂, less this stack's.", "check_against_measurements": "This method missed its check: for six elements, differences between mean shifts were 0.32 V off, where 0.25 was allowed and predicting no change gives 0.44. That supports a large change's direction, and not its size. The other quantities are unchecked. No measured shift was compared for Be. No measured shift was compared for Sn.", "limits": "There is no silicon channel, gate metal or fixed charge, and the layer was put at the interface by hand. The potentials have no explicit long-range electrostatics. PET-MAD's energies favour large dipoles more than r²SCAN's do, so it probably exaggerates differences between layers. The slab's free faces can set its gap. The melt's height is fixed by an assumed volume for each oxide, which the added thickness mostly repeats.", "note": "This is one small glass. Its step scatters from glass to glass by 0.6 to 1.2 V, depending on the layer, so only the mean of many is a prediction. A state's shares are as the DFT code divides it among the atoms, and another division would give other shares.", "zero_of_the_shifts": "The blank only adds HfO₂ to HfO₂, which should shift nothing, yet its vacuum step lies 0.26 ± 0.05 V from that of the stack with no layer, for an unknown cause. So the zero of these shifts is unsure by about that much, and those from the blank were mostly more negative than the measured ones.", "threshold_shift_of_all_cells_V": {"mean": -0.002, "standard_error": 0.074, "cells": 120, "mean_from_the_stack_with_no_layer": 0.257}, "left_out_of_the_mean_because": "the gap was under 0.2 eV", "r2SCAN": {"vacuum_step_hafnia_less_silica_eV": -1.476, "slab_gap_eV": 0.04, "highest_filled_state_shares": {"Si": 0.0, "O": 0.95, "Hf": 0.05, "Sn": 0.0, "Be": 0.0}, "lowest_empty_state_shares": {"Si": 0.0, "O": 0.96, "Hf": 0.03, "Sn": 0.0, "Be": 0.01}, "threshold_shift_V": -0.377, "largest_force_left_eV_per_angstrom": 0.112, "dopants": {"Be": {"effective_coordination_number": 3.18, "oxygen_bond_angstrom": 1.599, "share_of_its_oxygens_on_Si": 0.31, "share_of_its_oxygens_on_Hf": 0.62}, "Sn": {"effective_coordination_number": 3.92, "oxygen_bond_angstrom": 2.027, "share_of_its_oxygens_on_Si": 0.75, "share_of_its_oxygens_on_Hf": 0.31}}, "Si_O_Si_bridges": 38, "oxygens_on_one_Si": 20, "O_O_bonds": 0}, "structure_from_the_learned_potentials": {"cell_angstrom": [10.5, 10.5, 29.0], "elements": "Si Si Si O O O O O Si O O O O O O O O O Si O Si O O O Si O O O O O Si O Si O O Si Si O Si Si Si O O O Si O O O Si O O Si O Si Si O O O O O O O O Si O O O Si Si O Si Si Hf O O Hf Hf O Hf O O O O O O Hf O Hf O Hf Hf O O Hf Hf O O O O Hf O O Hf O O O O Hf Hf Hf O Hf O O O O O Hf O O O O O Hf O Hf Hf O Hf O O O Hf O Hf O O O O O Hf O O O Sn O O Be Sn O O O O Be O O Sn O O O Be Be O Sn", "tags": "10100011001001011011010010101011010110001111011001101101000110010101100012212221222112122222121212221112112111221111212111212122111122222121112111111111111111111111", "positions_angstrom": [[5.048, 6.697, 11.108], [5.356, 6.507, 6.062], [5.459, 1.75, 9.39], [4.18, 5.397, 5.901], [1.628, 4.806, 5.829], [1.114, 8.47, 7.996], [4.54, 2.751, 10.292], [1.145, 2.044, 13.854], [8.049, 5.33, 6.274], [6.78, 2.412, 8.727], [3.05, 3.99, 19.454], [6.089, 2.103, 6.21], [2.906, 4.525, 8.125], [3.858, 1.089, 12.157], [0.042, 10.028, 6.197], [9.242, 0.778, 13.024], [8.235, 2.776, 14.488], [6.75, 5.894, 5.468], [3.132, 5.557, 9.373], [6.452, 6.464, 11.909], [1.043, 8.726, 6.404], [5.502, 7.863, 10.005], [2.514, 9.02, 5.844], [9.442, 9.755, 8.53], [0.589, 1.766, 9.699], [4.476, 9.098, 7.748], [3.786, 7.102, 11.996], [7.927, 3.803, 6.782], [2.233, 4.485, 14.184], [8.487, 1.21, 6.979], [1.532, 3.437, 13.26], [10.148, 0.833, 10.612], [0.017, 8.71, 9.154], [0.356, 4.352, 12.523], [3.513, 2.834, 6.188], [4.692, 10.307, 11.426], [3.269, 2.149, 11.076], [0.571, 7.324, 5.743], [4.574, 1.642, 6.561], [4.758, 7.742, 8.582], [8.01, 1.793, 13.261], [2.455, 3.336, 11.864], [5.743, 0.476, 10.36], [5.497, 9.422, 12.509], [0.358, 5.767, 6.182], [0.229, 3.286, 10.239], [2.17, 1.58, 10.033], [5.62, 6.753, 7.644], [9.351, 6.058, 8.708], [1.859, 5.481, 10.335], [8.703, 5.008, 9.755], [4.083, 9.208, 6.167], [4.554, 5.402, 10.213], [2.672, 4.829, 15.709], [9.804, 0.37, 7.401], [9.618, 7.399, 9.512], [4.896, 7.964, 5.443], [0.142, 5.61, 7.803], [4.504, 1.344, 8.166], [9.014, 9.121, 11.554], [9.082, 6.015, 12.549], [0.369, 1.413, 8.106], [4.37, 0.25, 5.743], [3.368, 2.201, 16.713], [9.456, 5.36, 5.447], [7.894, 2.773, 11.92], [3.315, 7.041, 8.748], [10.008, 10.37, 11.918], [6.347, 9.762, 13.863], [8.207, 6.273, 7.594], [3.06, 4.377, 6.502], [7.349, 2.369, 7.19], [2.218, 8.387, 11.906], [9.965, 5.244, 23.501], [6.468, 8.051, 23.556], [8.287, 7.723, 19.138], [1.218, 9.202, 23.125], [9.967, 10.494, 23.502], [8.215, 3.952, 23.13], [8.44, 5.733, 18.58], [1.217, 7.733, 21.735], [1.215, 5.208, 21.543], [2.965, 5.245, 23.497], [9.849, 0.9, 16.596], [1.938, 2.299, 17.447], [2.967, 1.369, 22.027], [9.05, 7.784, 17.21], [8.218, 9.202, 23.13], [6.463, 2.802, 23.557], [6.466, 1.366, 22.032], [1.216, 3.953, 23.125], [8.214, 2.481, 21.743], [6.98, 0.759, 16.508], [2.967, 6.619, 22.027], [8.21, 4.006, 19.552], [4.725, 10.458, 21.544], [6.237, 3.957, 19.678], [2.967, 8.055, 23.552], [4.722, 5.209, 21.545], [4.717, 3.952, 23.127], [2.977, 1.309, 19.962], [4.678, 7.137, 17.529], [1.28, 3.777, 18.715], [8.217, 7.732, 21.741], [7.891, 2.4, 18.304], [5.677, 9.609, 17.996], [8.216, 5.205, 21.547], [8.584, 2.308, 16.404], [1.438, 7.731, 19.227], [1.544, 7.664, 15.058], [4.719, 7.733, 21.739], [9.964, 1.366, 22.03], [3.021, 9.195, 19.324], [10.101, 3.218, 19.702], [1.032, 7.168, 13.069], [6.133, 1.326, 20.018], [8.216, 10.456, 21.547], [7.06, 0.529, 18.529], [6.466, 5.243, 23.504], [10.019, 7.586, 20.024], [0.88, 8.924, 10.47], [1.124, 7.717, 17.151], [1.215, 10.458, 21.543], [10.204, 9.582, 17.265], [9.97, 8.054, 23.553], [4.66, 8.057, 19.211], [4.72, 9.202, 23.128], [1.214, 2.481, 21.736], [10.078, 5.909, 17.077], [2.782, 8.971, 13.899], [6.466, 7.357, 19.905], [0.684, 5.752, 18.781], [6.468, 6.616, 22.031], [4.717, 2.483, 21.738], [9.966, 6.617, 22.029], [6.467, 10.492, 23.506], [2.968, 10.495, 23.496], [1.453, 4.804, 16.725], [2.964, 2.805, 23.551], [3.495, 9.504, 10.794], [4.605, 2.797, 19.553], [0.842, 9.88, 18.796], [9.967, 2.804, 23.554], [8.552, 9.743, 18.7], [1.917, 0.27, 14.358], [6.742, 0.82, 13.58], [3.088, 6.807, 19.894], [2.224, 0.017, 19.488], [9.101, 4.215, 11.456], [3.308, 1.069, 15.522], [10.427, 6.359, 15.037], [9.426, 4.049, 16.816], [4.617, 1.945, 17.716], [5.847, 10.17, 16.52], [7.545, 8.656, 13.887], [3.152, 6.392, 15.448], [7.98, 7.639, 12.279], [0.758, 9.538, 15.428], [3.766, 3.714, 16.089], [5.504, 9.433, 15.213], [10.433, 6.146, 13.463], [1.313, 4.246, 10.954], [0.961, 10.1, 12.62], [5.294, 6.99, 15.661]]}, "structure_after_r2SCAN": {"cell_angstrom": [10.5, 10.5, 29.0], "elements": "Si Si Si O O O O O Si O O O O O O O O O Si O Si O O O Si O O O O O Si O Si O O Si Si O Si Si Si O O O Si O O O Si O O Si O Si Si O O O O O O O O Si O O O Si Si O Si Si Hf O O Hf Hf O Hf O O O O O O Hf O Hf O Hf Hf O O Hf Hf O O O O Hf O O Hf O O O O Hf Hf Hf O Hf O O O O O Hf O O O O O Hf O Hf Hf O Hf O O O Hf O Hf O O O O O Hf O O O Sn O O Be Sn O O O O Be O O Sn O O O Be Be O Sn", "tags": "10100011001001011011010010101011010110001111011001101101000110010101100012212221222112122222121212221112112111221111212111212122111122222121112111111111111111111111", "positions_angstrom": [[5.072, 6.718, 11.104], [5.356, 6.507, 6.062], [5.456, 1.767, 9.389], [4.18, 5.397, 5.901], [1.628, 4.806, 5.829], [1.114, 8.47, 7.996], [4.53, 2.77, 10.285], [1.239, 2.142, 13.951], [8.049, 5.33, 6.274], [6.78, 2.412, 8.727], [3.18, 3.87, 19.648], [6.089, 2.103, 6.21], [2.906, 4.525, 8.125], [3.854, 1.144, 12.204], [0.042, 10.028, 6.197], [9.323, 0.854, 13.06], [8.431, 2.823, 14.594], [6.75, 5.894, 5.468], [3.149, 5.556, 9.371], [6.485, 6.515, 11.913], [1.043, 8.726, 6.404], [5.512, 7.878, 9.999], [2.514, 9.02, 5.844], [9.442, 9.755, 8.53], [0.586, 1.792, 9.698], [4.476, 9.098, 7.748], [3.814, 7.143, 11.989], [7.927, 3.803, 6.782], [2.327, 4.594, 14.173], [8.487, 1.21, 6.979], [1.592, 3.523, 13.287], [10.15, 0.857, 10.61], [0.017, 8.71, 9.154], [0.391, 4.407, 12.579], [3.513, 2.834, 6.188], [4.735, 10.382, 11.485], [3.268, 2.175, 11.082], [0.571, 7.324, 5.743], [4.574, 1.642, 6.561], [4.758, 7.742, 8.582], [8.11, 1.877, 13.346], [2.47, 3.368, 11.876], [5.773, 0.539, 10.41], [5.534, 9.543, 12.607], [0.358, 5.767, 6.182], [0.244, 3.311, 10.266], [2.164, 1.599, 10.057], [5.62, 6.753, 7.644], [9.351, 6.058, 8.708], [1.88, 5.485, 10.338], [8.715, 5.024, 9.783], [4.083, 9.208, 6.167], [4.572, 5.417, 10.22], [2.884, 4.936, 15.653], [9.804, 0.37, 7.401], [9.618, 7.402, 9.52], [4.896, 7.964, 5.443], [0.142, 5.61, 7.803], [4.504, 1.344, 8.166], [9.054, 9.177, 11.595], [9.135, 6.1, 12.611], [0.369, 1.413, 8.106], [4.37, 0.25, 5.743], [3.564, 2.304, 16.661], [9.456, 5.36, 5.447], [7.93, 2.88, 12.044], [3.315, 7.041, 8.748], [10.048, 10.43, 11.938], [6.43, 9.862, 13.93], [8.207, 6.273, 7.594], [3.06, 4.377, 6.502], [7.349, 2.369, 7.19], [2.263, 8.452, 11.863], [10.218, 5.434, 23.544], [6.721, 8.24, 23.599], [8.527, 7.773, 19.184], [1.472, 9.392, 23.168], [10.22, 10.684, 23.545], [8.469, 4.141, 23.172], [8.701, 5.795, 18.614], [1.47, 7.922, 21.777], [1.468, 5.397, 21.586], [3.219, 5.434, 23.539], [10.1, 0.96, 16.732], [2.154, 2.424, 17.436], [3.22, 1.558, 22.069], [9.267, 7.865, 17.262], [8.472, 9.391, 23.172], [6.717, 2.991, 23.6], [6.719, 1.555, 22.074], [1.469, 4.142, 23.167], [8.467, 2.67, 21.786], [7.26, 0.836, 16.632], [3.221, 6.808, 22.069], [8.467, 4.109, 19.633], [4.978, 10.647, 21.587], [6.468, 4.122, 19.645], [3.221, 8.244, 23.595], [4.975, 5.398, 21.588], [4.97, 4.141, 23.17], [3.194, 1.279, 19.979], [4.729, 7.434, 17.583], [1.45, 3.831, 18.697], [8.47, 7.921, 21.783], [8.156, 2.512, 18.381], [5.913, 9.786, 18.14], [8.469, 5.394, 21.589], [8.874, 2.39, 16.476], [1.634, 7.732, 19.236], [1.715, 7.75, 15.017], [4.972, 7.922, 21.781], [10.218, 1.555, 22.072], [3.21, 9.215, 19.818], [10.339, 3.263, 19.766], [1.107, 7.26, 13.096], [6.386, 1.476, 20.048], [8.469, 10.645, 21.59], [7.414, 0.627, 18.627], [6.719, 5.432, 23.546], [10.263, 7.605, 20.056], [0.902, 8.929, 10.461], [1.328, 7.789, 17.175], [1.468, 10.647, 21.585], [10.459, 9.628, 17.32], [10.223, 8.243, 23.595], [4.96, 8.298, 19.27], [4.973, 9.392, 23.17], [1.468, 2.67, 21.778], [10.322, 5.997, 17.082], [2.903, 9.062, 13.86], [6.686, 7.454, 19.927], [0.944, 5.81, 18.826], [6.721, 6.805, 22.073], [4.97, 2.672, 21.78], [10.219, 6.806, 22.071], [6.72, 10.682, 23.548], [3.221, 10.684, 23.538], [1.742, 4.968, 16.758], [3.218, 2.994, 23.593], [3.562, 9.569, 10.821], [4.938, 2.904, 19.53], [1.099, 9.843, 18.906], [10.22, 2.993, 23.597], [8.838, 9.78, 18.804], [2.06, 0.362, 14.316], [6.836, 0.92, 13.694], [3.362, 6.913, 19.922], [2.173, -0.021, 19.949], [9.142, 4.292, 11.502], [3.455, 1.143, 15.513], [10.572, 6.428, 15.076], [9.837, 4.059, 16.953], [4.808, 2.102, 17.696], [6.089, 10.312, 16.625], [7.59, 8.715, 13.917], [3.373, 6.501, 15.397], [7.999, 7.699, 12.289], [0.953, 9.62, 15.462], [3.964, 3.796, 15.998], [5.659, 9.559, 15.346], [10.501, 6.249, 13.493], [1.345, 4.25, 10.948], [1.03, 10.18, 12.614], [5.458, 7.167, 15.75]]}, "run_times": ["melt and quench of 2 cells with the learned potential PET-MAD, 64 runs (164 atoms): 2,167 to 7,486 s each on 4 vCPUs (AMD EPYC, Intel Xeon).", "r²SCAN relaxation, 128 runs (164 atoms): 135 to 988 s each on 16 vCPUs (AMD EPYC, Intel Xeon).", "HSE06 single point, 4 runs (164 atoms): 730 to 1,393 s each on 16 vCPUs (AMD EPYC, Intel Xeon)."]}